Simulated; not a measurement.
{"formula": "Na3Ba2SrBiSb2", "space_group": "Amm2", "property": "spin–orbit splittings at the band edges", "method": {"name": "r²SCAN with spin–orbit coupling", "program": "dft", "known_error": "In our tests on 11 semiconductors with no atom heavier than tellurium, r²SCAN's split-off energies were typically 5% under the measured ones (in Carrier and Wei, arXiv:cond-mat/0403409), while its gaps are usually too narrow, and its spin splittings have had only one test against measurement (Sakano et al., arXiv:1205.3005)."}, "notes": ["The bands, and so the gap, were made self-consistent with spin–orbit coupling, with no atom moved.", "The remaining notes are on the crystal's structure and ground state.", "Without spin–orbit coupling, the gap in r²SCAN+rVV10 of a compound of Pb, Bi or Po can be far wider than the real one, as it is in PbTe and Bi₂Te₃.", "With spin–orbit coupling a gap in r²SCAN+rVV10 is usually too narrow, so it needn't be nearer the real one than the gap without."], "caution": "Some of these results are doubtful; see the notes after them.", "values": {"r²SCAN_gap_without_the_coupling_eV": 1.23, "r²SCAN_gap_with_the_coupling_eV": 0.96, "valence_top_at": "Γ", "conduction_bottom_at": "Γ", "valence_spin_splitting_meV": 0, "valence_spin_splitting_coefficient_α_eV_Å": 0.06, "conduction_spin_splitting_meV": 0, "conduction_spin_splitting_coefficient_α_eV_Å": 0.05}, "structure": {"cell": {"a": 5.005, "b": 14.462, "c": 8.503}, "sites": [["Na", "2a", 0, 0, 0], ["Na", "4d", 0, 0.1212, 0.3671], ["Ba", "4e", 0.5, 0.2112, 0.0302], ["Sr", "2b", 0.5, 0, 0.6606], ["Bi", "2b", 0.5, 0, 0.251], ["Sb", "4d", 0, 0.1618, 0.7408]], "relaxed_in": "r²SCAN+rVV10", "starting_structure": "a calculated one from the Open Quantum Materials Database"}, "ground_state": {"method": "r²SCAN+rVV10", "program": "dft", "energy_above_hull_meV_per_atom": 2, "magnetic_order": "none"}, "notes_on_the_results": {"notes": ["Without the coupling, the valence edge at Γ has three levels within 201 meV. With it, the second pair of levels there lies 171 meV lower than the first, and the third 439 meV lower. The closest fit to one threefold level has a split-off energy of 324 meV. That doesn't count as a value, since without the coupling another level lies only 17 meV beyond them, and may be among those pairs.", "Without the coupling, the conduction edge isn't a threefold level that lies clear of the other bands, so it gets no split-off energy.", "Spins at the valence edge: the band's two branches lie within 1 meV of each other. Near Γ they part by 2αk, with a linear coefficient α of 0.06 eV Å along [0 1 0] and next to nothing across it. The spins keep mostly to one axis, along [1 0 0]. Their component along it makes up 97% of their squared length, with each direction of k weighted by its splitting squared. Rashba's pattern makes up 66% of the spins' squared length, with the same weights.", "Spins at the conduction edge: the band's two branches lie within 1 meV of each other. Near Γ they part by 2αk, with a linear coefficient α of 0.05 eV Å along [1 0 0], under 0.05 along [0 1 0], and next to nothing at right angles to both. The spins circle round the point at right angles to k, in Rashba's pattern. Their component along any one axis makes up at most 64% of their squared length, with each direction of k weighted by its splitting squared. Rashba's pattern makes up 98% of the spins' squared length, with the same weights."]}, "run_times": {"this_property": ["r²SCAN single point, 2 runs (9 atoms): 10 s (32 k-points) and 24 s (120 k-points) on 4 vCPUs (Intel Xeon).", "r²SCAN single point with band energies, 2 runs (9 atoms, 32 k-points): 9 s (bands at 4 k-points) and 17 s (bands at 62 k-points) on 4 vCPUs.", "r²SCAN+SOC single point with band energies (9 atoms, 32 k-points, with a search for the band edges over many further k-points): 50 s on 16 vCPUs (Intel Xeon).", "Together these used 17 vCPU-minutes."]}}